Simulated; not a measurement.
{"property": "binding energies and charge levels of a defect pair", "host": "litharge-type SnO", "formula": "SnO", "space_group": "P4/nmm", "defect": "In on a site of Sn next to K on a site of Sn", "symbol": "In_Sn–K_Sn", "method": "The defects' values and the gaps are calculated by DFT, and not measured. The main ones are the hybrid HSE06's, with r²SCAN's beside them where those were obtained. The program is the DFT code, a plane-wave PAW code, at 420 eV, with one mean-value k-point in each supercell. In every functional the cell is held at r²SCAN's lattice, and the host's sites and the distances between them are r²SCAN's. At each charge r²SCAN relaxed many starts in the small cell (sites, bonds made or broken, spins and random moves), and the best of those in the main cell. HSE06 then relaxed the best few at the charges that might be stable, with further starts where a carrier might settle on one atom. Charged cells have Kumagai and Oba's correction (Phys. Rev. B 89, 195205), by our own code, with the static permittivity. Band edges are the perfect crystal's in the same functional, a hybrid's from a coarse mesh plus r²SCAN's change to a fine one, and they aren't shifted to the measured gap. As a check of the size, r²SCAN's lowest structures were relaxed again in the large cell. There is no spin–orbit coupling, dispersion term or vibrational energy. Each run's spin is collinear and fixed. Open shells with no net spin were tried only on dangling bonds in a covalent crystal, or where some moments had turned over by themselves. Holes on separate anions were mostly tried only with parallel spins, so their net spin is undecided.", "known_error": "Against 60 measured levels of pairs, most of them in Si and none a deep one in an oxide, this method's HSE06 missed by 0.09 eV on average and by at most 0.42, so close levels or spins may be in the wrong order, and 14 of the 60 came out metastable or at or beyond a band's edge. Against 18 measured binding energies HSE06 missed by 0.21 eV on average and by at most 0.74, nearly always binding too strongly. Other functionals' values weren't checked against measurements. Levels in wide-gap oxides and nitrides are probably less sure, since they move with the share of exact exchange. The large cell moved about 95% of r²SCAN's levels and bindings by 0.09 eV or less, though it tends to move a layered host's further. Searching 61 defects again, with three times the random moves, found a lower state in HSE06 for 5 of them, by 0.2 to 0.5 eV, and at 7 of 183 stable charges.", "definitions": "The two parts are nearest neighbours of their kinds of site, and an interstitial lies beside its partner or on an atom beside it. A binding energy is the separate parts' energy less the pair's, so it's positive where they attract. At a fixed charge the parts share it in the cheapest way that their counted states allow, which may leave a hole (h⁺) or an electron (e⁻) to the crystal. At a given Fermi level each has its own stable charge, and electrons come and go at that level. A neutral defect is the lowest of its neutral state and its charged ones with their carriers given to the crystal, at the band's edge or self-trapped. Each charge has the lowest sites, shape and spin that were found for it, so a level may join states on unlike sites. Levels are thermodynamic. Stable charges, structures and unlabelled values are HSE06's. A level at or just beyond an edge is of a localised state, and may lie inside the real gap, above all where HSE06's is too narrow. Another functional's values are for the same charges, from its own valence band, and may lie outside its own gap. They're left out where no such state was obtained in it, or its lowest isn't counted. A state isn't counted if a carrier has over 30% of its weight spread on the far half of the atoms, so shallow, hydrogen-like levels are missing, and such a donor or acceptor shows as charged across the gap. Nor is one in which the host breaks down at an extreme charge, by joining its anions with more holes than the parts bring or by further atoms leaving their sites, though most that have a milder charge's shape do count, as do most pairs with v_O at +2. Such states weren't searched in full. A state's energy is its cell's less the perfect cell's, with its electrons exchanged at the valence band's top and no reservoir for its atoms. Its nearest atoms are in Å from its middle. An atom's moment is the spin in its share of the cell, which can be a neighbour's dangling bond's. A small v is a vacancy.", "notes_with_values_in_HSE06_unless_they_name_another_method": ["Some of these results are doubtful; see the notes after them."], "band_gap_eV": {"HSE06": 0.61, "r2SCAN": 0.37}, "binding_energies": {"at_fixed_charge": [{"reaction": "In_Sn(-1) + K_Sn(-1) + 2 h⁺ → In_Sn–K_Sn(0)", "binding_eV": {"HSE06": 0.14}}, {"reaction": "In_Sn(-1) + K_Sn(-1) → In_Sn–K_Sn(-2)", "binding_eV": {"HSE06": -0.13, "r2SCAN": -0.13, "r2SCAN_in_the_large_cell": -0.07}}], "by_fermi_level_in_HSE06": [{"fermi_level": "the valence band's top", "reaction": "In_Sn(-1) + K_Sn(-1) → In_Sn–K_Sn(0) + 2 e⁻", "binding_eV": {"HSE06": 0.14}}, {"fermi_level": "mid-gap", "reaction": "In_Sn(-1) + K_Sn(-1) → In_Sn–K_Sn(-2)", "binding_eV": {"HSE06": -0.13}}, {"fermi_level": "the conduction band's bottom", "reaction": "In_Sn(-1) + K_Sn(-1) → In_Sn–K_Sn(-2)", "binding_eV": {"HSE06": -0.13}}], "between_neutral_defects_in_HSE06": {"binding_eV": {"HSE06": 0.14}, "with_their_carriers_in_the_crystal": ["In_Sn(-1)", "K_Sn(-1)"]}}, "stable_charges_in_HSE06": [0, -2], "charge_transition_levels": [{"transition": "(0/-2)", "above_valence_band_eV": {"HSE06": 0.14}, "below_conduction_band_in_HSE06_eV": 0.48}], "levels_of_metastable_charges_between": [{"transition": "(0/-1)", "above_valence_band_eV": {"HSE06": 0.19}, "below_conduction_band_in_HSE06_eV": 0.42}, {"transition": "(-1/-2)", "above_valence_band_eV": {"HSE06": 0.08}, "below_conduction_band_in_HSE06_eV": 0.53}], "parts_alone": {"In_Sn": {"stable_charges_in_HSE06": [-1], "charge_transition_levels": []}, "K_Sn": {"stable_charges_in_HSE06": [-1], "charge_transition_levels": []}}, "states": [{"method": "HSE06", "charge": 0, "stable_for_fermi_levels_eV": [0.0, 0.14], "net_spin_μB": 0, "structure": "One In lies on a 4-fold site of Sn, with 4 O at 2.19 to 2.33 Å. One K lies on a 4-fold site of Sn, with 4 O at 2.61 to 2.64 Å. Those two atoms are 3.72 Å apart.", "energy_eV": {"HSE06": 4915.866}, "of_which_Kumagai_Oba_correction_eV": 0, "nearest_atoms": ["In 0.94 0.92 -1.31", "K -0.94 -0.92 1.31", "O -0.98 1.15 -0.28", "O 1.16 -1.00 -0.27", "O 1.03 2.90 -0.11", "O 2.92 0.99 -0.10", "O -0.98 -3.02 -0.27", "O -3.06 -0.91 -0.25"]}, {"method": "HSE06", "charge": -1, "stable_for_fermi_levels_eV": null, "net_spin_μB": 1, "structure": "One K lies on a 4-fold site of Sn, with 4 O at 2.61 to 2.63 Å. One In lies on a 4-fold site of Sn, with 4 O at 2.20 to 2.36 Å. Those two atoms are 3.72 Å apart. Its largest moments, in μB, are 0.23 on In.", "energy_eV": {"HSE06": 4916.058}, "of_which_Kumagai_Oba_correction_eV": 0.18}, {"method": "HSE06", "charge": -2, "stable_for_fermi_levels_eV": [0.14, 0.61], "net_spin_μB": 0, "structure": "One K lies 0.31 Å from a 4-fold site of Sn, with 4 O at 2.61 to 2.63 Å. One In lies on a 4-fold site of Sn, with 4 O at 2.34 to 2.44 Å. Those two atoms are 3.52 Å apart.", "energy_eV": {"HSE06": 4916.139}, "of_which_Kumagai_Oba_correction_eV": 0.495, "nearest_atoms": ["K -0.97 -0.96 -1.11", "In 0.97 0.96 1.11", "O 0.95 2.90 2.42", "O 2.92 0.94 2.42", "O 0.94 -1.03 2.51", "O -1.04 0.95 2.49", "O -0.97 -3.02 -2.72", "O -0.96 1.12 -2.71", "O -3.05 -0.93 -2.70", "O 1.13 -0.98 -2.69"], "next_state_found": {"method": "HSE06", "higher_by_eV": {"HSE06": 0.27}, "net_spin_μB": 0, "structure": "One In lies on a 4-fold site of Sn, with 4 O at 2.26 to 2.54 Å. One K lies on a 4-fold site of Sn, with 4 O at 2.60 to 2.63 Å. Those two atoms are 3.76 Å apart."}}], "search": {"charges_tried": [-4, -3, -2, -1, 0, 1], "r2SCAN_relaxations_in_the_small_cell": 315, "r2SCAN_relaxations_in_the_main_cell": 13, "HSE06_relaxations": 4}, "host_crystal": {"lattice": "relaxed in r²SCAN", "primitive_cell_Å": ["3.8076 0.0000 0.0000", "0.0000 3.8076 0.0000", "0.0000 0.0000 4.9395"], "atoms_Å": ["Sn 0.9519 0.9519 1.1471", "Sn 2.8557 2.8557 3.7924", "O 2.8557 0.9519 0.0000", "O 0.9519 2.8557 0.0000"], "static_permittivity_in_r2SCAN_xx_yy_zz": [20.8, 20.8, 11.6], "supercells": {"small": {"atoms": 72, "nearest_image_Å": 11.3}, "main": {"atoms": 120, "nearest_image_Å": 13, "matrix": [[-1, -2, 2], [2, 1, 2], [-2, 3, 0]], "k_point": [0.23, -0.23, -0.25]}, "large": {"atoms": 240, "nearest_image_Å": 17}}}, "notes_on_the_results": {"notes_with_values_in_HSE06_unless_they_name_another_method": ["In_Sn(+1) has a state whose carrier is too diffuse for this cell (34% of it is on the far half of the atoms), which isn't counted. As the cell gives it, it would be stable by up to 0.19 eV, so a level near that band may be missing.", "In_Sn(0) has a state whose carrier is too diffuse for this cell (34% of it is on the far half of the atoms), which isn't counted. As the cell gives it, it would be stable by up to 0.16 eV, so a level near that band may be missing."]}, "run_times": ["search of many r²SCAN relaxations, four at a time, in the small cell, 9 runs (72 atoms): 753 to 1,656 s each on 16 vCPUs (AMD EPYC).", "r²SCAN relaxation, in the main cell, 16 runs: 53 to 174 s each on 8 vCPUs (AMD EPYC).", "HSE06 band edges, in the primitive cell (4 atoms): 7 s on 32 vCPUs (AMD EPYC).", "r²SCAN band edges, in the primitive cell, 2 runs (4 atoms): 6 to 8 s each on 32 vCPUs (AMD EPYC).", "HSE06 relaxation, in the main cell, 5 runs: 6 to 16 s each on one H100.", "r²SCAN relaxation, in the large cell, 3 runs: 5 to 7 s each on one H100."]}